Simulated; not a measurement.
{"formula": "ZrNi8Zn3", "space_group": "P3m1", "property": "magnetic ground state among collinear orders", "method": {"name": "r²SCAN", "program": "dft", "known_error": "On metals of V to Ni other than oxides and halides in our tests, it told rightly whether a magnet has a net moment or is an antiferromagnet in 82 of 96, made strong magnets' net moments 14% too large on average, and gave moments to 13 of 22 that have no magnetic order. Its competing phases and elements may have used any of our builds. Put on one zero, their energies agreed within 0.13 meV per atom in nine of ten, but about one magnetic run in fifty ended in another state."}, "notes": ["The moments are spins alone, and a site's is that within a sphere whose radius is about 0.4 of its atom's shortest bond.", "A label such as Ni1 counts that element's sites, in the structure's order.", "Moments that are too large can reverse the polarisation's sign, as they do in iron.", "In our tests r²SCAN made most magnetic metals' net moments too large, a few by over half. A weak moment can be several times too large, and even a large one may not be real."], "caution": "Some of these results are doubtful; see the notes after them.", "structure": {"cell": {"a": 4.705, "c": 7.664}, "sites": [["Zr", "1a", 0, 0, 0], ["Ni", "1b", "1/3", "2/3", 0.0745], ["Ni", "1b", "1/3", "2/3", 0.5748], ["Ni", "3d", 0.1647, 0.8353, 0.3256], ["Ni", "3d", 0.5027, 0.4973, 0.8205], ["Zn", "1a", 0, 0, 0.6205], ["Zn", "1c", "2/3", "1/3", 0.1563], ["Zn", "1c", "2/3", "1/3", 0.5165]], "relaxed_in": "r²SCAN", "starting_structure": "a calculated one from the Alexandria database"}, "values": {"magnetic_order": "ferromagnetic", "kind_of_order_is_decided_in_this_method": false, "net_moment_μB_per_formula_unit": 1.9, "magnetisation_T": 0.15, "site_moments_μB": {"Zr": -0.06, "Ni1": 0.38, "Ni2": 0.42, "Ni3": 0.25, "Ni4": 0.23}, "spin_polarisation_at_fermi_level_percent": -42, "list_of_orders": [{"order": "parallel spins", "energy_meV_per_magnetic_atom": 0}, {"order": "no moments", "energy_meV_per_magnetic_atom": 1.8}]}, "ground_state": {"method": "r²SCAN", "program": "dft", "energy_above_hull_meV_per_atom": 103}, "notes_on_the_results": {"notes": ["By their coarse meshes of k-points, the list's energies can be several meV off.", "The polarisation is averaged over about 0.1 eV, and is negative since it favours the minority spin.", "The magnetic order is undecided, since the lowest states are too close to rank with confidence. One of them has no moments, and the values are for another. DFT often gives a metal weak moments that the real one lacks, so this one's may not be real.", "This is the lowest state found from 49 collinear starts. The list's distances and energies, per Ni, are from rougher runs with fewer k-points, on the structure relaxed from parallel spins. With the two compared states relaxed and with the full k-points, the best other state lies 2.0 meV per Ni higher."]}}